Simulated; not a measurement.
{"formula": "CsSe2", "space_group": "C2/c", "property": "electric field gradients and quadrupole couplings", "method": {"name": "r²SCAN+rVV10", "program": "dft", "known_error": "In our tests on 74 crystals, 83 quadrupole couplings of various elements lay typically 10% from the measured ones, and within 25% four times in five, though small ones can be far off."}, "notes": ["The gradients are for atoms at rest. Vzz is the tensor's principal value of largest size. A coupling is the size of eQVzz/h, for the isotope's tabulated quadrupole moment Q (Stone, IAEA, INDC(NDS)-0833, 2021)."], "caution": "Some of these results are doubtful; see the notes after them.", "values": {"sites": {"Cs": {"Vzz_1e21_V_per_m2": 2.48, "asymmetry": 0.27, "Vzz_axis": "along c", "isotope": "133Cs", "quadrupole_coupling_size_MHz": 0.205, "highest_NQR_line_MHz": 0.044}, "Se": {"Vzz_1e21_V_per_m2": 48.2, "asymmetry": 0.8}}}, "structure": {"cell": {"a": 7.104, "b": 7.102, "c": 8.805, "beta": 108.15}, "sites": [["Cs", "4e", 0, 0.0888, 0.25], ["Se", "8f", 0.0656, 0.4223, 0.9066]], "relaxed_in": "r²SCAN+rVV10", "starting_structure": "a calculated one from the Alexandria database"}, "ground_state": {"method": "r²SCAN+rVV10", "program": "dft", "energy_above_hull_meV_per_atom": 10, "magnetic_order": "none"}, "notes_on_the_results": {"notes": ["At Se, a coarser mesh of k-points may change the gradient by up to a quarter, or by 0.04 × 10²¹ V/m² where it is small."]}, "run_times": {"this_property": ["r²SCAN+rVV10 single point with electric field gradients, 2 runs (6 atoms): 19 s (1,960 k-points) and 24 s (945 k-points) on 16 vCPUs."]}}